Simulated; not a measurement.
{"material": "amorphous Hf₇₆Ta₁₇Zr₇ oxide", "family": "amorphous high-κ oxides", "design": {"base": "Hf", "second": "Zr", "second_percent": 7, "third": "Ta", "third_percent": 17, "fourth": null, "fourth_percent": 0, "nitrogen": 0}, "nominal_atomic_percent": {"Hf": 24.64, "O": 67.59, "Ta": 5.51, "Zr": 2.27}, "method": "One cell of this glass, which learned potentials quenched from the melt and DFT then relaxed. One cell's values scatter about the glass's. Springs kept the hot anions from pairing. So fast a quench leaves more disorder than a real glass has, and the composition may really crystallise or unmix. VASP then calculated the cells in r²SCAN+rVV10 at one k-point, without spin. A cell counts as relaxed if no force is over 0.15 eV/Å. A learned potential proposes how the ions follow a strain or a field, and directions in which it slides are pinned. That can leave one cell's modulus a fifth too high. The moduli are Voigt's averages, an upper bound. Neighbours are counted within 1.32 times the cation's usual distance to its three nearest anions, and their means are over the cations. The mean bond length averages each kind of bond's median. The formation energy is from the elements' crystals and molecules, whose runs had their own cutoff and k-meshes, with no correction. The electrons' responses are plain r²SCAN's. The spectrum is of independent electrons on a finer mesh, with the empty bands raised by HSE06's shift. Tauc's line is fitted where α is 30,000 to 200,000 per cm, and no gap is given where it ends well below the cells' lowest transitions. The index is at 633 nm, from ε∞ in a finite field, with that spectrum's dispersion.", "check_against_measurements": {"summary": "Against measurements on dense films and bulk glasses of oxides and oxynitrides, this method's mean error, and its root-mean-square error in a change, were: density 1% low and 5% (45 cases); Young's modulus 18% low and 21% (29 cases); index 1% high and 3% (34 cases); dielectric constant κ 3% low and 37% (76 cases); Tauc gap 13% low and 23% (31 cases, and 1 with no value). Over amorphous materials of all sorts, they were 1% high and 2% for 50 bond lengths, and 1% high and 13% for 53 coordination numbers. No formation energy or thermal conductivity was compared.", "properties": {"density": {"bar": "met", "least_change_taken_as_resolved": "12%"}, "Young's modulus": {"bar": "missed, with an error in a change of 21% (23% among films), against a bar of 11% and 64% for predicting no change", "least_change_taken_as_resolved": "26%"}, "refractive index": {"bar": "missed, with an error in a change of 4.1% among films, against a bar of 3.5% and 19% for predicting no change", "least_change_taken_as_resolved": "7%"}, "dielectric constant κ": {"bar": "missed, with an error in a change of 37% (45% among films), against a bar of 15% and 90% for predicting no change", "least_change_taken_as_resolved": "57%"}, "Tauc gap": {"bar": "missed, with an error in a change of 23%, against a bar of 9% and 39% for predicting no change", "least_change_taken_as_resolved": "26%"}, "mean bond length": {"bar": "missed, with an error in a change of 2.7% among films, against a bar of 2% and 22% for predicting no change", "least_change_taken_as_resolved": "4%"}, "mean coordination number": {"bar": "missed, with an error in a change of 13% (15% among films), against a bar of 10% and 69% for predicting no change", "least_change_taken_as_resolved": "17%"}}}, "atoms_in_the_cell": {"Hf": 25, "O": 69, "Ta": 6, "Zr": 2}, "density_g_per_cm3": 8.683, "youngs_modulus_gpa": 152.298, "mean_coordination": 6.273, "mean_bond_length_angstrom": 2.083, "formation_energy_ev_per_atom": -3.572, "bulk_modulus_gpa": 126.464, "shear_modulus_gpa": 58.608, "failures": [], "structure_from_the_learned_potential": {"cubic_cell_side_angstrom": 10.962, "positions_angstrom": {"Hf": [[9.393, 4.916, 6.039], [5.594, 0.943, 2.064], [6.116, 4.663, 6.56], [4.101, 5.853, 3.28], [10.611, 8.775, 5.752], [5.699, 6.913, 9.052], [0.469, 7.778, 0.678], [7.049, 6.646, 3.868], [3.195, 5.235, 7.952], [7.643, 1.635, 6.077], [8.598, 6.934, 10.573], [8.393, 3.663, 9.267], [4.559, 10.619, 7.656], [0.369, 10.713, 3.163], [3.376, 2.0, 10.074], [0.901, 10.494, 8.883], [0.645, 3.529, 8.272], [0.365, 6.784, 8.102], [1.481, 4.369, 4.898], [3.133, 7.679, 5.913], [8.361, 0.06, 10.75], [2.505, 5.398, 0.151], [10.253, 5.169, 2.418], [6.271, 8.54, 1.045], [0.093, 1.775, 0.421]], "O": [[4.132, 1.386, 3.563], [10.102, 6.892, 6.473], [4.249, 1.985, 0.956], [3.665, 4.746, 1.647], [10.491, 1.5, 4.043], [8.062, 10.3, 8.881], [2.377, 7.208, 7.74], [10.661, 5.343, 4.442], [1.399, 5.034, 6.939], [3.466, 3.816, 3.954], [8.557, 4.96, 10.654], [9.83, 3.253, 1.785], [1.274, 1.278, 2.017], [5.625, 6.939, 2.382], [0.926, 5.876, 1.329], [4.252, 9.824, 1.685], [4.042, 5.76, 9.73], [4.917, 8.537, 10.348], [2.781, 5.947, 4.88], [4.791, 6.336, 7.133], [1.948, 2.374, 5.3], [9.921, 4.898, 8.08], [7.927, 1.928, 10.116], [7.731, 7.563, 8.545], [3.789, 1.052, 6.491], [7.627, 5.78, 5.798], [2.707, 3.306, 8.704], [0.605, 10.607, 5.426], [5.896, 10.402, 3.607], [9.559, 0.709, 1.628], [1.222, 9.128, 10.296], [1.111, 3.931, 2.963], [6.535, 5.006, 8.557], [6.539, 0.053, 6.802], [1.914, 0.752, 10.406], [6.844, 8.302, 5.225], [8.118, 8.901, 0.18], [5.552, 5.415, 4.523], [2.625, 7.475, 0.529], [9.465, 1.13, 6.702], [8.011, 0.655, 4.293], [9.674, 6.931, 1.34], [5.948, 2.704, 5.5], [7.57, 8.489, 2.78], [4.74, 0.914, 9.194], [10.816, 3.357, 6.223], [4.094, 3.935, 6.591], [2.929, 9.966, 8.677], [9.723, 9.454, 3.939], [6.589, 6.829, 10.892], [1.395, 8.104, 5.258], [1.925, 3.27, 0.353], [8.6, 3.204, 4.612], [2.312, 10.405, 3.589], [0.162, 8.994, 7.727], [10.441, 7.309, 9.802], [1.366, 5.339, 9.368], [5.58, 8.802, 7.9], [6.586, 10.716, 0.834], [3.765, 7.922, 3.771], [7.082, 2.183, 2.322], [10.436, 2.984, 9.79], [10.371, 0.249, 10.171], [8.391, 5.521, 3.086], [8.693, 9.538, 6.167], [4.003, 9.54, 5.735], [0.92, 1.4, 7.793], [0.55, 9.253, 1.899], [7.878, 3.403, 7.149]], "Ta": [[0.196, 1.406, 5.943], [7.762, 9.651, 4.254], [3.988, 9.771, 3.773], [8.838, 2.171, 3.06], [4.035, 2.411, 5.3], [7.447, 9.211, 7.582]], "Zr": [[2.681, 2.805, 2.286], [3.192, 9.317, 10.847]]}}, "structure_relaxed_by_dft": {"cubic_cell_side_angstrom": 10.934, "positions_angstrom": {"Hf": [[9.362, 4.904, 6.004], [5.58, 0.933, 2.054], [6.099, 4.638, 6.54], [4.102, 5.836, 3.273], [10.603, 8.743, 5.718], [5.668, 6.894, 9.053], [0.471, 7.759, 0.651], [7.036, 6.628, 3.891], [3.178, 5.222, 7.931], [7.637, 1.63, 6.06], [8.574, 6.9, 10.559], [8.324, 3.669, 9.233], [4.565, 10.605, 7.646], [0.351, 10.697, 3.13], [3.368, 2.008, 10.058], [0.901, 10.473, 8.848], [0.622, 3.524, 8.256], [0.365, 6.775, 8.069], [1.487, 4.376, 4.901], [3.17, 7.671, 5.907], [8.334, 0.036, 10.686], [2.497, 5.38, 0.152], [10.253, 5.163, 2.42], [6.249, 8.514, 1.058], [0.075, 1.782, 0.411]], "O": [[4.116, 1.29, 3.594], [10.065, 6.88, 6.445], [4.219, 1.973, 0.975], [3.652, 4.722, 1.645], [10.459, 1.512, 4.022], [8.017, 10.22, 8.838], [2.379, 7.191, 7.722], [10.662, 5.356, 4.442], [1.377, 5.04, 6.926], [3.475, 3.787, 3.946], [8.528, 4.927, 10.653], [9.814, 3.258, 1.769], [1.261, 1.288, 2.007], [5.618, 6.904, 2.38], [0.943, 5.87, 1.345], [4.262, 9.803, 1.686], [4.029, 5.738, 9.711], [4.917, 8.527, 10.316], [2.798, 5.936, 4.878], [4.784, 6.313, 7.12], [1.942, 2.359, 5.259], [9.876, 4.881, 8.052], [7.888, 1.908, 10.055], [7.697, 7.504, 8.524], [3.744, 1.077, 6.538], [7.592, 5.784, 5.808], [2.682, 3.303, 8.687], [0.603, 10.58, 5.38], [5.911, 10.375, 3.599], [9.516, 0.728, 1.613], [1.227, 9.09, 10.233], [1.105, 3.935, 2.963], [6.506, 4.953, 8.56], [6.521, 0.041, 6.76], [1.914, 0.748, 10.374], [6.84, 8.285, 5.279], [8.103, 8.868, 0.191], [5.541, 5.379, 4.52], [2.623, 7.457, 0.515], [9.448, 1.15, 6.695], [8.014, 0.666, 4.273], [9.659, 6.901, 1.34], [5.937, 2.69, 5.482], [7.545, 8.447, 2.804], [4.743, 0.914, 9.205], [10.798, 3.359, 6.193], [4.069, 3.923, 6.569], [2.931, 9.948, 8.653], [9.703, 9.421, 3.912], [6.564, 6.803, 10.884], [1.424, 8.082, 5.239], [1.904, 3.265, 0.35], [8.581, 3.218, 4.601], [2.274, 10.326, 3.537], [0.174, 8.968, 7.689], [10.402, 7.294, 9.771], [1.35, 5.332, 9.344], [5.548, 8.76, 7.867], [6.58, 10.683, 0.837], [3.817, 7.911, 3.8], [7.036, 2.203, 2.331], [10.389, 2.967, 9.757], [10.342, 0.242, 10.131], [8.396, 5.518, 3.124], [8.7, 9.546, 6.14], [3.981, 9.561, 5.736], [0.924, 1.394, 7.769], [0.502, 9.278, 1.819], [7.849, 3.405, 7.109]], "Ta": [[0.211, 1.409, 5.916], [7.752, 9.639, 4.258], [3.98, 9.783, 3.771], [8.807, 2.182, 3.038], [4.027, 2.391, 5.293], [7.419, 9.126, 7.515]], "Zr": [[2.659, 2.793, 2.286], [3.18, 9.316, 10.804]]}}, "run_times": ["melt and quench on the learned potential PET-MAD-S 1.6 (with VASP's single points, to correct its pressure), 6 runs (98 to 102 atoms): 3,714 to 7,162 s each on 4 vCPUs (AMD EPYC, Intel Xeon).", "r²SCAN+rVV10 relaxation in VASP, 6 runs (98 to 102 atoms): 309 to 627 s each on 16 vCPUs (AMD EPYC, Intel Xeon).", "r²SCAN response to a field in VASP, 4 runs (98 to 102 atoms): 1,405 to 1,991 s each on 16 vCPUs (AMD EPYC).", "r²SCAN+rVV10 force constants in VASP, 4 runs (98 to 102 atoms): 580 to 1,027 s each on 16 vCPUs (AMD EPYC).", "r²SCAN+rVV10 elastic constants in VASP, with no result, 2 runs: 1,242 to 1,286 s each on 16 vCPUs (AMD EPYC).", "HSE06 levels in VASP, 4 runs (98 to 102 atoms): 283 to 346 s each on 16 vCPUs (AMD EPYC, Intel Xeon).", "r²SCAN optical spectrum in VASP, 4 runs (98 to 102 atoms): 587 to 921 s each on 16 vCPUs (AMD EPYC).", "r²SCAN+rVV10 elastic constants in VASP, 4 runs (98 to 102 atoms): 834 to 1,784 s each on 16 vCPUs (AMD EPYC)."]}